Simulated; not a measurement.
{"formula": "Co21Ga0.5Ti1.5B6", "space_group": "Fm-3m", "property": "random alloy", "of": {"alloy": "Co21(Ga1-xTix)2B6", "x": 0.75}, "method": {"name": "r²SCAN on a special quasirandom cell of 116 atoms, at 0 K and without the entropy of mixing", "program": "The DFT code, and icet 4.0 for the arrangement", "known_error": "We have no test on such alloys, and in our tests on eight alloys of two metals, the mixing energy missed the measured or fitted one by 17 meV per atom on average, and by 48 in Cu–Au."}, "notes": ["In our tests two codes' mixing energies differed by up to 1.3 meV per atom, which here would be 0.10 eV in the interaction parameter.", "In our tests on metals, r²SCAN made strong magnets' moments 14% too large on average, and gave moments to many that have no magnetic order, which can also shift a mixing energy.", "The cell holds only 2 Ga atoms, so it is a rough stand-in for a random alloy.", "The distances are means over each shared site's 4 nearest atoms.", "r²SCAN puts the magnetic metals Cr, Fe and Co too low in energy beside many of their compounds, so one that has been made can seem unstable, most of all where that element is among its competing phases. In our tests, the formation energies of CoSb, Co₂P, Zr₂Co, HfCo₂, FeGe, FeSi and Cr₃Si lay about 0.1 to 0.2 eV per atom above measured ones, but those of Pt's alloys with Cr or Fe (CrPt₃, FePt, FePt₃ and Fe₃Pt) lay about as far below."], "caution": "Some of these results are doubtful; see the notes after them.", "structure": {"cell": {"a": 10.413}, "sites": [["Co", "4a", 0, 0, 0], ["Co", "32f", 0.3823, 0.3823, 0.3823], ["Co", "48h", 0, 0.1713, 0.1713], [{"Ga": 0.25, "Ti": 0.75}, "8c", 0.25, 0.25, 0.25], ["B", "24e", 0.2754, 0, 0]], "relaxed_in": "r²SCAN", "starting_structure": "one between the relaxed Co21Ga2B6 and Ti2Co21B6, both begun in the structure of Co21Ga2B6, which is a calculated one from the Materials Project"}, "values": {"mixing_energy_meV_per_atom": -0.4, "interaction_parameter_eV_per_shared_site": -0.033, "formation_energy_eV_per_atom": -0.193, "net_spin_moment_μB_per_atom": 0.9, "mean_sizes_of_spin_moments_in_atomic_spheres_μB": {"Co": 1.38, "Ti": 0.4, "B": 0.09}, "density_g_per_cm3": 8.29, "volume_Å3_per_atom": 9.73, "volume_above_vegards_law_percent": 0.0, "mean_nearest_neighbour_distances_Å": {"Co–Ga": 2.38, "Co–Ti": 2.39}}, "ground_state": {"method": "r²SCAN", "program": "dft", "energy_above_hull_meV_per_atom": 45}, "notes_on_the_results": {"notes": ["Those differ slightly, which adds to the error of any difference between the runs, and can by itself fail a check.", "Among measured and predicted phases the hull is of Co, CoB (Pnma), TiB2 (P6/mmm) and CoGa (Pm-3m), and lies 45 meV per atom below the end members in this structure, from which the mixing energy is taken.", "The mixing energy takes the end members on the cell's own k-points, and would be −0.6 meV per atom with them on their usual meshes. In our tests on small cells of metals, the k-points left errors of up to 4 meV per atom in the mixing energy.", "The cell's spins were started in the ferromagnetic order that was found for Ti2Co21B6, but any on Ga as they lie in Co21Ga2B6. No other start was tried, so a lower state may exist, and a real alloy's spins may be disordered. The mixing energy is taken from each end member's own lowest state, which for Co21Ga2B6 is ferromagnetic.", "Of its spins, 6 of the 6 on Ti ended against the net moment, and none had turned over.", "The structure is the supercell's average, in Co21Ga2B6's symmetry, and the atoms lie up to 0.01 Å from its sites. A learned potential took the relaxation's first steps, and DFT finished it.", "The formation energy is relative to ferromagnetic fcc Co (lower in r²SCAN than its usual form), α-Ga, ω-Ti (lower in r²SCAN than its usual form) and α-rhombohedral B."]}, "run_times": {"this_property": ["r²SCAN single point, 9 runs: from 13 s (29 atoms, 3×3×3 k-mesh, spin-polarised) to 3.9 min (29 atoms, 6×6×6 k-mesh, spin-polarised, light settings) on 4 vCPUs, summing to 14 min.", "r²SCAN relaxation, 4 runs (29 atoms, 5×5×5 k-mesh, spin-polarised): from 15 s to 45 s (both of those: 7 steps) on 16 vCPUs (AMD EPYC), summing to 1.8 min.", "r²SCAN single point, with its SCF unconverged, 5 runs (29 atoms, 6×6×6 k-mesh, spin-polarised, light settings): 5.1 to 46 min each on 4 vCPUs, summing to 88 min.", "r²SCAN single point, with its SCF unconverged (29 atoms, 6×6×6 k-mesh, spin-polarised, light settings): 12 min on 16 vCPUs (AMD EPYC).", "r²SCAN single point, 3 runs (29 atoms, 6×6×6 k-mesh, spin-polarised, light settings): 69 s to 3.2 min each on 16 vCPUs, summing to 7.2 min.", "r²SCAN single point, 2 runs (29 atoms, 6×6×6 k-mesh, spin-polarised, light settings): 2.9 to 4.5 min each on 32 vCPUs.", "r²SCAN single point, 2 runs (29 atoms, 6×6×6 k-mesh, spin-polarised, light settings): 2.0 to 6.6 min each on one H100 GPU.", "r²SCAN single point (29 atoms, 3×3×3 k-mesh, spin-polarised): 76 s on 4 vCPUs (Intel Xeon).", "r²SCAN single point with band energies (29 atoms, 7×7×7 k-mesh, bands at 47 k-points, spin-polarised): 80 s on 4 vCPUs (AMD EPYC 9R45).", "The learned potential PET-OMat, first guess at the structure, which DFT may not use (29 atoms): 11 s on 4 vCPUs (AMD EPYC).", "r²SCAN relaxation, 3 runs (spin-polarised): from 35 s (29 atoms, 5×5×5 k-mesh, 7 steps) to 14 min (116 atoms, 45 k-points, 5 steps) on 16 vCPUs, summing to 15 min.", "r²SCAN single point (29 atoms, 6×6×6 k-mesh, light settings): 22 s on 4 vCPUs (Intel Xeon).", "r²SCAN single point, 14 runs (spin-polarised): from 7 s (29 atoms, 6×6×6 k-mesh, light settings) to 3.7 min (29 atoms, 400 k-points) on 16 vCPUs, summing to 16 min.", "r²SCAN single point (116 atoms, 100 k-points, spin-polarised): 25 min on 32 vCPUs (AMD EPYC).", "r²SCAN single point with band energies (29 atoms, 7×7×7 k-mesh, bands at 47 k-points, spin-polarised): 49 s on 16 vCPUs (Intel Xeon).", "The learned potential PET-OMat, relaxations of the shaken end members, with the choice of their supercell (116 atoms): 43 s on 4 vCPUs (AMD EPYC).", "icet and the learned potential PET-OMat, search for a special quasirandom structure, and its relaxation to start DFT from (116 atoms): 27 s on 4 vCPUs (AMD EPYC).", "Together these used 39 vCPU-hours and 8.6 min of an H100.", "Its runs, timed or not, include those on its pure end members."]}}